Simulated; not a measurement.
{"formula": "Bi3B5O12", "space_group": "Pnma", "property": "point defect", "of": {"defect": "Pb on Bi's site", "site": ["Bi", "4c", 0.0374, 0.25, 0.1857]}, "method": {"name": "DD-RSH-CAM supercell at one k-point, with the atoms held where r²SCAN+rVV10 left them after a search in PBEsol, and corrected for its size", "program": "VASP 6.6.1, with our DFT code for the band gap and the permittivities, and pydefect 0.10.1 for the correction", "known_error": "Four deep acceptors' levels were 0.4 to 1.2 eV deeper than measured."}, "notes": ["Charges from +1 to −1 were calculated, in a supercell of 160 atoms whose images lie 10.1 Å apart. There, at one mean-value k-point, away from Γ, VASP relaxed eleven defect structures with PBEsol, and then, with r²SCAN+rVV10, the best at each charge that the defect held. A relaxation stops, often at its first step in the second functional, once it is predicted to gain under 4 meV more in the first or 8 meV in the second, and that gain is counted. One that runs out of steps may have up to 50 meV left. The size correction (after Kumagai and Oba) uses a static permittivity of 9.3 to 16.3 by axis. Of two sites it is on the one that is lowest at a charge of −1, by 0.29 eV in PBEsol. Its other charges were started only there, and on another site its levels may differ.", "VASP then ran DD-RSH-CAM on four of the defect's structures and on the perfect cell, with the atoms held. Those are the states that were stable in r²SCAN or might become so, and the hybrid hasn't tested any other charge. The valence-band top is the perfect cell's highest level, moved by r²SCAN's step from its k-point to the true top, and the gap of 5.9 eV is DD-RSH-CAM's by our DFT code. These values leave out spin–orbit coupling, which narrows the ground state's gap by 0.42 eV. DD-RSH-CAM's share of exact exchange falls from 100% at short range to 26% at long range, which is the inverse of the crystal's electronic permittivity, and is half way between at 0.4 Å.", "Spin–orbit coupling is left out, and could move a level in the 6p shell of Pb by half an eV or more, though hardly one in its 6s shell.", "Only the nearest neighbours are listed, so longer bonds may be left out.", "In our tests on nine oxides of Zn, Cd or main-group metals, DD-RSH-CAM's gap was always wider than the measured one, by 0.7 eV on average. So this gap may be too wide, and levels may lie nearer one edge or both than is given.", "The remaining notes are on the crystal's structure and ground state.", "Without spin–orbit coupling, a wide gap in r²SCAN+rVV10 of an oxide of Bi is typically within about 10% of the measured edge of absorption.", "With spin–orbit coupling a gap in r²SCAN+rVV10 is usually too narrow, so it needn't be nearer the real one than the gap without."], "caution": "Some of these results are doubtful; see the notes after them.", "structure": {"cell": {"a": 6.524, "b": 7.714, "c": 18.446}, "sites": [["Bi", "4c", 0.0374, 0.25, 0.1857], ["Bi", "8d", 0.0136, 0.5149, 0.5968], ["B", "4c", 0.2043, 0.25, 0.9888], ["B", "4c", 0.3315, 0.25, 0.4812], ["B", "4c", 0.4352, 0.25, 0.6109], ["B", "8d", 0.1285, 0.5954, 0.2313], ["O", "4c", 0.0291, 0.25, 0.0405], ["O", "4c", 0.1378, 0.25, 0.9141], ["O", "4c", 0.1849, 0.25, 0.4265], ["O", "4c", 0.276, 0.25, 0.5532], ["O", "4c", 0.3399, 0.25, 0.1476], ["O", "4c", 0.3789, 0.25, 0.7692], ["O", "8d", 0.1126, 0.5932, 0.1569], ["O", "8d", 0.1488, 0.057, 0.2666], ["O", "8d", 0.1739, 0.5914, 0.5011]], "relaxed_in": "r²SCAN+rVV10", "starting_structure": "a calculated one from the Materials Project"}, "values": {"host_band_gap_eV": 5.91, "stable_charges": [1, -1], "further_charges_may_be_stable": true, "transition_levels": [{"charges": "+1/-1", "above_valence_band_eV": 1.32, "below_conduction_band_eV": 4.59}]}, "ground_state": {"method": "r²SCAN+rVV10", "program": "our DFT code", "energy_above_hull_meV_per_atom": 16, "magnetic_order": "none"}, "notes_on_the_results": {"notes": ["As the Fermi level rises through the gap, the defect's charge goes from +1 to −1. (+1/−1) lies 1.32 eV above the valence-band top and 4.59 eV below the conduction-band bottom. It takes more than one electron at once, but there the charge 0 lies 0.05 eV higher, so near that a negative U isn't shown.", "Counting from the valence-band top, the study from r²SCAN+rVV10's energies, in HSE06's gap of 4.7 eV, has (0/−1) at 0.90 eV. That puts (0/−1) 3.80 eV below HSE06's conduction-band bottom. That study's energy at a charge of 0 isn't plain r²SCAN's, whose self-interaction tends to spread a carrier. The trapped hole's energy is taken from its orbital, as calculated in the same structure without that carrier.", "At a charge of −1, it has 4 O at 2.26 to 2.75 Å, where Bi had 4 O at 2.09 to 2.68 Å. At a charge of +1, it has 8 O at 2.42 to 2.82 Å and 1 B at 2.88 Å, where Bi had 5 O at 2.09 to 2.74 Å and 1 B at 2.86 Å, and lies 0.5 Å off the site, and 2 O atoms have moved 0.8 to 1.0 Å off their sites, and two O have formed a bond of 1.49 Å.", "At a charge of +1, DD-RSH-CAM leaves a force of 1.3 eV/Å, net of any in the perfect cell, on an atom, so that state might gain up to some tenths of an eV by relaxing. With self-interaction taken out, the study in r²SCAN traps a hole 0.90 eV from the valence-band top, at a charge of 0. Methods can differ by half an eV or more on such a carrier, even on one structure.", "No starting structure put a second hole into the first one's distortion, so a state with two may lie lower than any here, which would deepen its level or add one.", "The remaining notes are on the crystal's structure and ground state.", "The ground state's band edges weren't searched for again with spin–orbit coupling, so its gap with that may be too wide."]}, "run_times": {"this_property": ["Our DFT code, r²SCAN DFPT permittivity and Born charges with their ground state (80 atoms, 12 k-points, further k-points of its own for the field's response): 74 s on 16 vCPUs (AMD EPYC).", "Our DFT code, RPA@r²SCAN dielectric matrix at one q-point with its ground state (80 atoms, 2 k-points, 3,872 empty bands, 100 eV screening cutoff): 14 min on 16 vCPUs (Intel Xeon).", "Our DFT code, DD-RSH-CAM single point (80 atoms, 9 k-points): 4.2 min on 32 vCPUs (Intel Xeon).", "Our DFT code, DD-RSH-CAM's screened stand-in single point with band energies (80 atoms, 9 k-points, bands at 5 k-points): 15 min on 32 vCPUs (Intel Xeon).", "Our DFT code, r²SCAN single point, 2 runs (80 atoms): 17 s (12 k-points) and 36 s (48 k-points) on 16 vCPUs (AMD EPYC).", "Our DFT code, r²SCAN single point with band energies, 3 runs (80 atoms, 12 k-points): from 23 s (bands at 7 k-points) to 51 s (bands at 22 k-points) on 16 vCPUs, summing to 1.7 min.", "Our DFT code, HSE06 single point with band energies (80 atoms, 9 k-points, bands at 5 k-points): 8.7 min on 32 vCPUs (AMD EPYC).", "Our DFT code, r²SCAN single point with band energies (80 atoms, 30 k-points, bands at 4 k-points): 28 s on 16 vCPUs (Intel Xeon Platinum 8375C).", "Our DFT code, r²SCAN DFPT Γ-point phonons, permittivity and Born charges with their ground state (80 atoms, 12 k-points, further k-points of its own for the field's response): 4.8 min on 16 vCPUs (AMD EPYC).", "pydefect, finite-size charge corrections, 21 runs: 2 to 12 s each on 4 vCPUs, summing to 81 s.", "Its runs, timed or not, include those on the perfect crystal, and the semilocal search for the defect's structures."]}}